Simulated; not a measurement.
{"formula": "Sc5Au2In4", "space_group": "Pbam", "property": "Mössbauer parameters", "of": {"nucleus": "197Au"}, "method": {"name": "r²SCAN", "program": "dft", "known_error": "Those of linear gold(I) were 11 to 38% too small, and those of square-planar gold(III) up to 1.9 mm/s off, most of all where the measured one is near zero. These runs use the DFT code's usual PAW data, as the ground state did."}, "notes": ["The hyperfine field rests on the calculated magnetic order, leaves out its orbital and dipolar parts, which can be as large, and isn't given as a value. It has hardly been tested at this nucleus, and may be several times off.", "Spin–orbit coupling is left out, which can move the gradients at and beside Au and In. In our tests it moved some heavy elements' by next to nothing, and Bi's in Bi₂Se₃ by over half.", "The gradients are those of the magnetic state, whose order, uneven filling of the orbitals or slight distortion can give a site a gradient or an asymmetry that the structure's symmetry forbids.", "The line was fitted to shifts from −1.47 to +2.45 mm/s, so one outside that range may be further off."], "caution": "The crystal's structure or ground state is in some doubt; see the notes after the results.", "values": {"sites": {"Au": {"isomer_shift_mm_per_s": null, "quadrupole_splitting_mm_per_s": 1.62, "Vzz_1e21_V_per_m2": 15.2, "asymmetry": 0.21, "Vzz_axis": "along c", "contact_hyperfine_field_T": null}}}, "structure": {"cell": {"a": 7.795, "b": 17.616, "c": 3.418}, "sites": [["Sc", "2a", 0, 0, 0], ["Sc", "4g", 0.1268, 0.4224, 0], ["Sc", "4g", 0.2427, 0.2175, 0], ["Au", "4h", 0.0344, 0.3048, 0.5], ["In", "4h", 0.0767, 0.8532, 0.5], ["In", "4h", 0.2075, 0.5659, 0.5]], "relaxed_in": "r²SCAN", "starting_structure": "a guess, made by putting other elements into another crystal's structure, and relaxing or resizing it with learned potentials"}, "ground_state": {"method": "r²SCAN", "program": "dft", "energy_above_hull_meV_per_atom": 0, "magnetic_order": "antiferromagnetic", "kind_of_order_is_decided_in_this_method": false}, "notes_on_the_results": {"notes": ["The parameters are for atoms at rest. Velocities are for the γ ray of 77.3 keV. The splitting has the sign of eQVzz, for the ground level's tabulated quadrupole moment Q of +547 mb (Stone, IAEA, INDC(NDS)-0833, 2021).", "At Au the isomer shift comes out as +6.09 mm/s.", "At Au the calculation gives a contact hyperfine field of size 1.9 T.", "By Löwdin's projections in the DFT code, Au's d orbitals hold 9.53 electrons, and dxy + dx²−y² − (dxz + dyz)/2 − dz² is −0.03, with z along the axis of Vzz. These counts move charge from anions to cations, so they compare only between sites with like neighbours, and to about 0.03 electron. A positive imbalance makes Vzz more positive, but uneven p orbitals, which aren't counted, often outweigh it.", "The isomer shift is against a source in Pt, from the density at the nucleus by a straight line that is fitted to the measured shifts of 12 sites. It misses those by nearly a fifth of their range, so the shift isn't given as a value.", "The remaining notes are on the crystal's structure and ground state.", "The magnetic order is undecided, since the lowest states are too close to rank with confidence. DFT often gives a metal weak moments that the real one lacks, so this one's may not be real."]}, "run_times": {"this_property": ["r²SCAN single point with electric field gradients (22 atoms, 420 k-points, spin-polarised): 10 min on 16 vCPUs (Intel Xeon).", "r²SCAN single point with electric field gradients on a coarser k-mesh as a check (22 atoms, 200 k-points, spin-polarised): 3.0 min on 16 vCPUs (Intel Xeon).", "r²SCAN single point (22 atoms, 200 k-points, spin-polarised): 4.5 min on 16 vCPUs (Intel Xeon).", "Together these used 4.7 vCPU-hours."]}}